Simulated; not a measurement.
{"formula": "Ti6AgBi", "space_group": "Amm2", "property": "altermagnetism and spin splitting", "method": {"name": "r²SCAN", "program": "dft", "known_error": "Its classing of a given order agreed with a second analysis for all 137 antiferromagnets in our tests, so it is as sure as the calculated order and structure."}, "notes": ["In the calculated order, spins are opposed in all of the Ti2–Ti4 pairs at 2.75 Å and in none of the Ti4–Ti4 pairs at 2.82 Å. An element's sites are numbered as they come in the structure. The real crystal's pattern can be another.", "The values leave out spin–orbit coupling.", "The remaining notes are on the crystal's structure and ground state.", "r²SCAN can give a metal moments that are too large, or that the real one lacks, and can choose the wrong order."], "values": {"is_altermagnet": false, "largest_spin_moment_within_a_sphere_μB": 1.14}, "structure": {"cell": {"a": 4.767, "b": 6.198, "c": 9.823}, "sites": [["Ti", "2a", 0, 0, 0], ["Ti", "2b", 0.5, 0, 0.2669], ["Ti", "4d", 0, 0.2427, 0.7313], ["Ti", "4e", 0.5, 0.2273, 0.5462], ["Ag", "2a", 0, 0, 0.4696], ["Bi", "2b", 0.5, 0, 0.8073]], "relaxed_in": "r²SCAN", "starting_structure": "a calculated one from the Alexandria database"}, "ground_state": {"method": "r²SCAN", "program": "dft", "energy_above_hull_meV_per_atom": 56, "magnetic_order": "antiferromagnetic"}, "notes_on_the_results": {"notes": ["It isn't an altermagnet, since a translation takes one spin's atoms to the other's, which makes the two spins' bands the same at every k-point. None of the orders that were searched is one.", "The remaining notes are on the crystal's structure and ground state.", "Against the structure on which the magnetic orders were first compared, the lowest one's relaxation shifts atoms by up to 0.11 Å."]}}